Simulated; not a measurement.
{"formula": "C10H8Br2CdCl2N2", "space_group": "P2_1/c", "property": "Bader charges", "method": {"name": "r²SCAN+rVV10, with Bader's analysis of the density", "program": "our DFT code", "known_error": "In our tests on over 100 crystals, our DFT code's and VASP's mean charges of an element differed by 0.01 e in the median, and by about 0.3 e at most, in perchlorates, where our DFT code's match a calculation with all the electrons."}, "notes": ["Sites are numbered by element in the order of the structure's list, and are given only where an element's atoms differ by 0.05 e or more.", "A Bader charge is not an oxidation state: in a salt it's usually smaller, and in an alloy it also counts how the atoms share the space.", "Our own script averages the atoms' charges, and gives any maximum of the density on a bond between two like atoms of a non-metal or metalloid to those atoms.", "The remaining notes are on the crystal's structure and ground state.", "The gap in r²SCAN+rVV10 is typically 20 to 30% too narrow, by our tests."], "values": {"mean_charges_e": {"N": -1.33, "H": 0.11, "Cd": 1.24, "C": 0.2, "Br": -0.05, "Cl": -0.68}, "charges_of_unlike_sites_e": {"C1": 0.01, "C2": -0.01, "C3": 0.53, "C4": 0.58, "C5": -0.1}, "mean_basin_volumes_Å3": {"N": 13.6, "H": 5.8, "Cd": 15.7, "C": 10.3, "Br": 33.8, "Cl": 30.6}}, "structure": {"cell": {"a": 3.807, "b": 14.414, "c": 11.697, "beta": 89.98}, "sites": [["N", "4e", 0.0085, 0.159, 0.952], ["H", "4e", 0.0126, 0.0813, 0.3692], ["H", "4e", 0.2404, 0.6997, 0.2616], ["H", "4e", 0.2336, 0.6333, 0.7019], ["H", "4e", 0.2495, 0.1964, 0.1032], ["Cd", "2a", 0, 0, 0], ["C", "4e", 0.0108, 0.154, 0.3925], ["C", "4e", 0.1276, 0.7205, 0.1806], ["C", "4e", 0.1248, 0.687, 0.6479], ["C", "4e", 0.1416, 0.2222, 0.0236], ["C", "4e", 0.1442, 0.1842, 0.4964], ["Br", "4e", 0.324, 0.0992, 0.6046], ["Cl", "4e", 0.5009, 0.5311, 0.3461]], "relaxed_in": "r²SCAN+rVV10", "starting_structure": "a measured one from the Crystallography Open Database"}, "ground_state": {"method": "r²SCAN+rVV10", "program": "our DFT code", "energy_above_hull_meV_per_atom": 303, "magnetic_order": "none"}, "run_times": {"this_property": ["Our DFT code, r²SCAN+rVV10 single point with Bader charges (50 atoms, 64 k-points): 39 s on 16 vCPUs (AMD EPYC)."]}}